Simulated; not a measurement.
{"subject": "A step of wet etching: the Hf–O bond of Hf(OH)₃–OHf(OH)₃, attacked in water by H₂SO₄, with 3 further water molecules", "context": "The cluster is a free molecule that stands for one site of HfO₂, with no lattice to hold it. A metal starts with at most four neighbours here, fewer than it has in many solids, and so may react far more easily than its film. Its levels include its uptake of water, which is taken to be fast, so they aren't like for like with a nonmetal's. It can take up only the case's own few waters, which it shares with any second metal, so it may still have too few. The etchant is met in hot sulfuric acid. Clusters and etchants are crossed systematically, so this needn't be a workable etch, and one step's rate isn't a film's etch rate.", "cluster_smiles": "[OH][Hf]([OH])([OH])[O:2][Hf:1]([OH])([OH])[OH]", "etchant_smiles": "[OH:3]S(O)(=O)=O", "numbered_atoms": "1 is the centre, 2 leaves it, and 3 or an atom like it attacks. Protons on N, O, S and halogens are free to move, so the names are of the starting forms.", "total_charge": 0, "method": {"search": "A learned potential (OrbMol-v2), with a correction for the solvent that we fitted to DFT, searched at random for the complexes, intermediates and saddles, with protons passing directly or by way of the other molecules. It kept only paths on which the named etchant breaks the named bond, though a water may bind the centre too, and which leave the cluster's other bonds whole. So an attack by another of the molecules, on another bond or on a capping group may be faster. It also left out structures with a further bridge to a metal, which can be much lower. Most of that search ran on a quicker network that we taught to copy the potential, which then refined the lowest. A second search tried more of the waters on each metal, and other ways of sharing them and their protons, at the minima and saddles of the likelier paths, and a third did so again at those that then seemed to decide the barrier. DFT converged those that seemed clearly lower, and ωB97M-V chose among them. B3LYP-D4 binds each of a metal's ligands about 10 kJ/mol more weakly than ωB97M-V. That, and its liking for H₃O⁺, were then allowed for in choosing those forms, the paths and the side wells. All structures are closed shells, so no path by way of radicals, or of the solid's own electrons and holes, was searched.", "structures_and_vibrations": "B3LYP-D4 in PySCF, in a C-PCM continuum of water with SMD's radii (but at least 2 Å for metals), then converged the lowest candidates, followed each saddle downhill to both its ends by relaxations in short steps, and gave the vibrations, by differences of its forces. Its basis is def2-SVP on H to F, and def2-TZVP on heavier atoms without the main groups' f functions, with diffuse functions on N, chalcogens and halogens. Every structure, vibration and energy here is from DFT or beyond. ", "energies": "Final energies are single points by PySCF, in the def2-TZVPD basis with density fitting, in SMD's continuum of water at 25 °C, with SMD18's radii for Br and I and at least 2 Å for each metal. Elements past Kr have def2's scalar-relativistic core potentials, and there is no other relativity, no spin–orbit coupling and no counterpoise correction. The second continuum is C-PCM, with 1.2 times the van der Waals radii (1.32 Å for H, and at least 2.4 Å for metals) and no surface tensions. The values in a vacuum are on the same structures. There most ions with two or more negative charges don't bind their last electrons, which only the basis holds in. CCSD(T) is a composite estimate of its basis limit in a vacuum, with ωB97M-V's solvation energy added: Hartree–Fock in quadruple zeta, MP2's correlation extrapolated from triple and quadruple zeta (both by PySCF), and Psi4's DLPNO-CCSD(T) less its local MP2 in triple zeta, with its normal cut-offs, but for a tight one on pairs and looser ones on triples. The bases are jun-cc-pV(n+d)Z for H, B to F and Al to Cl, cc-pwCVnZ for the d block, and aug-cc-pwCVnZ less its highest diffuse shell for the heavier p block, with core potentials from Cu on. The d block's outer cores and the heavier p block's d shells are correlated, and other cores are frozen. On 14 small reactions of ours, the local approximation was 0.014 eV (0.6% of their mean size) from canonical CCSD(T) on average, and at most 0.04 eV (3%), and bound every complex a little too weakly.", "charges_and_bond_orders": "Charges, Wiberg's bond orders (both in intrinsic atomic orbitals) and frontier levels are ωB97M-V's in SMD. Atoms are numbered by their lines in that point's own structure, and angles are in degrees.", "free_energies": "A free energy adds to each method's energy the zero-point and thermal terms of a rigid rotor and harmonic oscillator, with Grimme's free-rotor entropy for soft modes, at 1 mol/L. Each state is the lowest arrangement that was found for it, with no symmetry number or entropy of conformers, so values are for one bond. Changes of conformer and of hydrogen bonds, the moves of protons away from an intermediate's centre or within the reactants' and products' complexes, and a metal's uptake of water are all taken to be fast.", "barriers_and_rates": "The barrier is the largest rise in free energy along the path, from the separate reactants, their complex, or any intermediate that is reached before that rise's top. B3LYP-D4, with estimated thermal terms, judges which minima off the path are so reached. But where such a minimum seemed deep enough to raise the barrier, and its way in lay within about 30 kJ/mol of that top, ωB97M-V at 25 °C settles it for all methods. Every method's barrier is along the path that is lowest by ωB97M-V, which needn't be its own lowest. Rates are Eyring's, with no tunnelling or recrossing. The continuum is that of pure water at 25 °C at every temperature, which is a rough stand-in for a hot or concentrated bath, and its own entropy is counted in the energy. Bringing molecules together costs a gas's entropy here, so a barrier from the separate reactants probably grows too fast with temperature, by roughly 15 kJ/mol in 100 K, and these rates give no reliable activation energy."}, "known_errors": "These calculations missed their check against measurements, in every method. On 31 measured rates of molecules in water, ωB97M-V's barriers are 13 kJ/mol (17%) off on average, which is over a hundredfold in rate. It orders 49 of 53 clearly different pairs of molecules' rates rightly, but its differences are about as far off as the measured ones are large. Against 19 etch rates of Si, Ge and their compounds, each taken as one site's barrier, it's 27 kJ/mol (30%) off, and orders only 16 of 21 clear pairs rightly, so it doesn't predict selectivities. Its 22 activation energies are 30 kJ/mol (51%) too low on average. No molecule tested an oxidation, fluoride's attack on Si, or any bond of Si or Ge but Si–O, and nothing tested HfO₂, ZrO₂, a low-k film or any III–V compound but AlN. For metals, ωB97M-V's barriers are 15 kJ/mol (29%) too low on average for eight exchanges on dissolved Al and Ga. Against nine etch rates of metals' oxides they are 44 (54%) too low, and order only 8 of 14 clear pairs rightly. In our own tests, three new searches in place of the one, with an earlier and less thorough way of following them up, moved 102 barriers by 4 kJ/mol (6%) on average, 13 of them by over 10, and by at most 26. Converging and vibrating the structures again in a triple-zeta basis on every atom moved 21 smaller cases' barriers by 1.2 kJ/mol (1.4%) on average, and by at most 4. The forces leave out the grid's response. Adding it, on a finer grid, moved 34 structures' free energies by 0.3 kJ/mol on average (0.4% of a typical barrier), and by at most 3.", "separate_reactants": {"about": "The zero of every level is the cluster alone at 1 mol/L, and the etchant together with its waters at 1 mol/L, each in the continuum. That leaves out the coming together of HSO₄⁻ and H₃O⁺ from a dilute bath, whose free energy is +21 kJ/mol by ωB97M-V at 1 mol/L, from three waters round each. Its metal has taken up no more water there, so the other levels include any that it then binds.", "cluster": {"centre": "Hf6", "centre's_charge": 1.86, "centre's_neighbours": [{"atoms": "Hf6–O5", "group": "O(Hf), which leaves", "length_ang": 1.968, "bond_order": 0.92, "charge": -0.86, "hydrogen_bonds_accepted": 0}, {"atoms": "Hf6–O7", "group": "OH", "length_ang": 1.984, "bond_order": 0.88, "charge": -0.87, "hydrogen_bonds_accepted": 0, "angle_from_the_leaving_atom": 113}, {"atoms": "Hf6–O8", "group": "OH", "length_ang": 2.009, "bond_order": 0.8, "charge": -0.87, "hydrogen_bonds_accepted": 1, "angle_from_the_leaving_atom": 103}, {"atoms": "Hf6–O9", "group": "OH", "length_ang": 1.998, "bond_order": 0.85, "charge": -0.88, "hydrogen_bonds_accepted": 0, "angle_from_the_leaving_atom": 109}], "highest_filled_eV": -10.87, "lowest_empty_eV": 0.514}, "etchant_with_its_waters": {"molecules": "HSO₄⁻ + H₃O⁺ + 2 H₂O", "highest_filled_eV": -10.471, "imaginary_modes_counted_as_real_per_cm": ["7i"]}}, "mechanism": "binding first: the metal takes a new group, beside its waters or in place of one, and the bond breaks afterwards", "lowest_path_found": [{"point": "the reactants' complex", "molecules": "Hf₂H₁₄O₁₀²⁺ + SO₄²⁻", "free_energy_at_25_C_kJ_per_mol": {"ωB97M-V": -143.1, "PBE0-D3(BJ)": -120.1, "r²SCAN-D4": -131.7, "LC-ωPBE-D3(BJ)": -141.8, "ωB97M-V in C-PCM": -169.0}, "energy_without_thermal_terms_by_ωB97M-V_kJ_per_mol": -224.5, "centre": "Hf6", "centre's_charge": 1.83, "centre's_neighbours": [{"atoms": "Hf6–O5", "group": "OH(Hf), which leaves", "length_ang": 2.116, "bond_order": 0.54, "charge": -0.81, "hydrogen_bonds_accepted": 0}, {"atoms": "Hf6–O7", "group": "OH", "length_ang": 2.045, "bond_order": 0.71, "charge": -0.83, "hydrogen_bonds_accepted": 1, "angle_from_the_leaving_atom": 85}, {"atoms": "Hf6–O8", "group": "OH", "length_ang": 1.974, "bond_order": 0.95, "charge": -0.82, "hydrogen_bonds_accepted": 0, "angle_from_the_leaving_atom": 154}, {"atoms": "Hf6–O9", "group": "OH", "length_ang": 1.987, "bond_order": 0.86, "charge": -0.84, "hydrogen_bonds_accepted": 1, "angle_from_the_leaving_atom": 98}, {"atoms": "Hf6–O17", "group": "OH₂", "length_ang": 2.209, "bond_order": 0.42, "charge": -0.7, "hydrogen_bonds_accepted": 0, "angle_from_the_leaving_atom": 79}]}, {"point": "saddle 1", "what": "Between the two ends of its descents, Hf6–O12 forms.", "unstable_mode_per_cm": "60i", "that_mode_mostly_changes": ["Hf6–O12"], "free_energy_at_25_C_kJ_per_mol": {"ωB97M-V": -133.2, "PBE0-D3(BJ)": -109.6, "r²SCAN-D4": -121.3, "LC-ωPBE-D3(BJ)": -133.6, "ωB97M-V in C-PCM": -160.9}, "energy_without_thermal_terms_by_ωB97M-V_kJ_per_mol": -214.9, "centre": "Hf6", "centre's_charge": 1.83, "centre's_neighbours": [{"atoms": "Hf6–O5", "group": "OH(Hf), which leaves", "length_ang": 2.133, "bond_order": 0.52, "charge": -0.81, "hydrogen_bonds_accepted": 0}, {"atoms": "Hf6–O7", "group": "OH", "length_ang": 1.993, "bond_order": 0.87, "charge": -0.87, "hydrogen_bonds_accepted": 0, "angle_from_the_leaving_atom": 135}, {"atoms": "Hf6–O9", "group": "OH", "length_ang": 2.045, "bond_order": 0.72, "charge": -0.82, "hydrogen_bonds_accepted": 1, "angle_from_the_leaving_atom": 87}, {"atoms": "Hf6–O12", "group": "O(S)", "length_ang": 3.139, "bond_order": 0.07, "charge": -0.99, "hydrogen_bonds_accepted": 1, "angle_from_the_leaving_atom": 73}, {"atoms": "Hf6–O15", "group": "OH", "length_ang": 1.982, "bond_order": 0.92, "charge": -0.84, "hydrogen_bonds_accepted": 0, "angle_from_the_leaving_atom": 116}, {"atoms": "Hf6–O17", "group": "OH₂", "length_ang": 2.254, "bond_order": 0.37, "charge": -0.72, "hydrogen_bonds_accepted": 0, "angle_from_the_leaving_atom": 80}]}, {"point": "intermediate 1", "what": "an intermediate with the bond whole, and a new group other than water on the metal", "molecules": "Hf₂H₁₄SO₁₄", "free_energy_at_25_C_kJ_per_mol": {"ωB97M-V": -185.3, "PBE0-D3(BJ)": -150.4, "r²SCAN-D4": -165.6, "LC-ωPBE-D3(BJ)": -181.2, "ωB97M-V in C-PCM": -233.7}, "energy_without_thermal_terms_by_ωB97M-V_kJ_per_mol": -270.2, "centre": "Hf6", "centre's_charge": 1.74, "centre's_neighbours": [{"atoms": "Hf6–O5", "group": "OH(Hf), which leaves", "length_ang": 2.152, "bond_order": 0.48, "charge": -0.81, "hydrogen_bonds_accepted": 0}, {"atoms": "Hf6–O7", "group": "OH", "length_ang": 1.956, "bond_order": 0.99, "charge": -0.79, "hydrogen_bonds_accepted": 0, "angle_from_the_leaving_atom": 162}, {"atoms": "Hf6–O8", "group": "OH", "length_ang": 2.018, "bond_order": 0.78, "charge": -0.81, "hydrogen_bonds_accepted": 1, "angle_from_the_leaving_atom": 96}, {"atoms": "Hf6–O9", "group": "OH₂", "length_ang": 2.201, "bond_order": 0.42, "charge": -0.71, "hydrogen_bonds_accepted": 0, "angle_from_the_leaving_atom": 78}, {"atoms": "Hf6–O12", "group": "O(S)", "length_ang": 2.114, "bond_order": 0.57, "charge": -0.92, "hydrogen_bonds_accepted": 0, "angle_from_the_leaving_atom": 84}, {"atoms": "Hf6–O17", "group": "OH₂", "length_ang": 2.324, "bond_order": 0.31, "charge": -0.71, "hydrogen_bonds_accepted": 0, "angle_from_the_leaving_atom": 79}], "imaginary_modes_counted_as_real_per_cm": ["52i"]}, {"point": "saddle 2", "what": "Between the two ends of its descents, H28 moves from O14 to O5.", "unstable_mode_per_cm": "694i", "that_mode_mostly_changes": ["O5–H28", "O14–H28"], "free_energy_at_25_C_kJ_per_mol": {"ωB97M-V": -144.9, "PBE0-D3(BJ)": -115.7, "r²SCAN-D4": -134.7, "LC-ωPBE-D3(BJ)": -142.5, "ωB97M-V in C-PCM": -172.7}, "energy_without_thermal_terms_by_ωB97M-V_kJ_per_mol": -219.7, "note": "By ωB97M-V, with the thermal terms, it lies under a neighbouring minimum, and so is no barrier from that side.", "centre": "Hf6", "centre's_charge": 1.75, "centre's_neighbours": [{"atoms": "Hf6–O5", "group": "OH(Hf), which leaves", "length_ang": 2.289, "bond_order": 0.34, "charge": -0.75, "hydrogen_bonds_accepted": 1}, {"atoms": "Hf6–O7", "group": "OH", "length_ang": 2.034, "bond_order": 0.75, "charge": -0.83, "hydrogen_bonds_accepted": 1, "angle_from_the_leaving_atom": 99}, {"atoms": "Hf6–O8", "group": "OH", "length_ang": 1.97, "bond_order": 0.97, "charge": -0.81, "hydrogen_bonds_accepted": 0, "angle_from_the_leaving_atom": 161}, {"atoms": "Hf6–O9", "group": "OH", "length_ang": 2.043, "bond_order": 0.71, "charge": -0.84, "hydrogen_bonds_accepted": 1, "angle_from_the_leaving_atom": 80}, {"atoms": "Hf6–O12", "group": "O(S)", "length_ang": 2.189, "bond_order": 0.46, "charge": -0.93, "hydrogen_bonds_accepted": 0, "angle_from_the_leaving_atom": 79}, {"atoms": "Hf6–O17", "group": "OH₂", "length_ang": 2.306, "bond_order": 0.32, "charge": -0.69, "hydrogen_bonds_accepted": 0, "angle_from_the_leaving_atom": 78}], "other_changing_bonds": [{"atoms": "O5–H28", "length_ang": 1.256, "bond_order": 0.36}, {"atoms": "O14–H28", "length_ang": 1.173, "bond_order": 0.46}]}, {"point": "intermediate 2", "what": "an intermediate with the bond whole, and a new group other than water on the metal", "molecules": "Hf₂H₁₄SO₁₄", "free_energy_at_25_C_kJ_per_mol": {"ωB97M-V": -135.2, "PBE0-D3(BJ)": -105.9, "r²SCAN-D4": -122.7, "LC-ωPBE-D3(BJ)": -130.5, "ωB97M-V in C-PCM": -153.2}, "energy_without_thermal_terms_by_ωB97M-V_kJ_per_mol": -225.5, "centre": "Hf6", "centre's_charge": 1.76, "centre's_neighbours": [{"atoms": "Hf6–O5", "group": "OH₂(Hf), which leaves", "length_ang": 2.351, "bond_order": 0.28, "charge": -0.67, "hydrogen_bonds_accepted": 0}, {"atoms": "Hf6–O7", "group": "OH", "length_ang": 2.035, "bond_order": 0.75, "charge": -0.83, "hydrogen_bonds_accepted": 1, "angle_from_the_leaving_atom": 102}, {"atoms": "Hf6–O8", "group": "OH", "length_ang": 1.974, "bond_order": 0.95, "charge": -0.81, "hydrogen_bonds_accepted": 0, "angle_from_the_leaving_atom": 160}, {"atoms": "Hf6–O9", "group": "OH", "length_ang": 2.05, "bond_order": 0.69, "charge": -0.85, "hydrogen_bonds_accepted": 1, "angle_from_the_leaving_atom": 75}, {"atoms": "Hf6–O12", "group": "O(S)", "length_ang": 2.133, "bond_order": 0.54, "charge": -0.93, "hydrogen_bonds_accepted": 0, "angle_from_the_leaving_atom": 77}, {"atoms": "Hf6–O17", "group": "OH₂", "length_ang": 2.309, "bond_order": 0.32, "charge": -0.69, "hydrogen_bonds_accepted": 0, "angle_from_the_leaving_atom": 77}]}, {"point": "saddle 3", "what": "Between the two ends of its descents, Hf6–O5 breaks.", "unstable_mode_per_cm": "65i", "that_mode_mostly_changes": ["O5–Hf6"], "free_energy_at_25_C_kJ_per_mol": {"ωB97M-V": -126.7, "PBE0-D3(BJ)": -99.2, "r²SCAN-D4": -113.3, "LC-ωPBE-D3(BJ)": -123.1, "ωB97M-V in C-PCM": -150.1}, "energy_without_thermal_terms_by_ωB97M-V_kJ_per_mol": -211.8, "centre": "Hf6", "centre's_charge": 1.82, "centre's_neighbours": [{"atoms": "Hf6–O5", "group": "OH₂(Hf), which leaves", "length_ang": 3.138, "bond_order": 0.06, "charge": -0.68, "hydrogen_bonds_accepted": 0}, {"atoms": "Hf6–O7", "group": "OH", "length_ang": 2.024, "bond_order": 0.76, "charge": -0.83, "hydrogen_bonds_accepted": 1, "angle_from_the_leaving_atom": 93}, {"atoms": "Hf6–O8", "group": "OH", "length_ang": 1.962, "bond_order": 0.97, "charge": -0.81, "hydrogen_bonds_accepted": 0, "angle_from_the_leaving_atom": 162}, {"atoms": "Hf6–O9", "group": "OH", "length_ang": 2.026, "bond_order": 0.75, "charge": -0.83, "hydrogen_bonds_accepted": 1, "angle_from_the_leaving_atom": 68}, {"atoms": "Hf6–O12", "group": "O(S)", "length_ang": 2.096, "bond_order": 0.58, "charge": -0.93, "hydrogen_bonds_accepted": 0, "angle_from_the_leaving_atom": 75}, {"atoms": "Hf6–O17", "group": "OH₂", "length_ang": 2.284, "bond_order": 0.34, "charge": -0.69, "hydrogen_bonds_accepted": 0, "angle_from_the_leaving_atom": 66}]}, {"point": "the products' complex", "molecules": "HfH₅SO₈⁻ + HfH₉O₆⁺", "free_energy_at_25_C_kJ_per_mol": {"ωB97M-V": -165.4, "PBE0-D3(BJ)": -134.2, "r²SCAN-D4": -149.5, "LC-ωPBE-D3(BJ)": -161.1, "ωB97M-V in C-PCM": -213.8}, "energy_without_thermal_terms_by_ωB97M-V_kJ_per_mol": -236.7, "centre": "Hf6", "centre's_charge": 1.74, "centre's_neighbours": [{"atoms": "Hf6–O5", "group": "OH(Hf), which leaves", "length_ang": 6.127, "bond_order": 0, "charge": -0.86, "hydrogen_bonds_accepted": 0}, {"atoms": "Hf6–O7", "group": "OH", "length_ang": 1.975, "bond_order": 0.93, "charge": -0.82, "hydrogen_bonds_accepted": 0}, {"atoms": "Hf6–O8", "group": "OH", "length_ang": 2.029, "bond_order": 0.74, "charge": -0.83, "hydrogen_bonds_accepted": 1}, {"atoms": "Hf6–O9", "group": "OH", "length_ang": 2.024, "bond_order": 0.77, "charge": -0.82, "hydrogen_bonds_accepted": 1}, {"atoms": "Hf6–O10", "group": "O(S)", "length_ang": 2.237, "bond_order": 0.41, "charge": -0.96, "hydrogen_bonds_accepted": 0}, {"atoms": "Hf6–O12", "group": "O(S)", "length_ang": 2.264, "bond_order": 0.36, "charge": -0.94, "hydrogen_bonds_accepted": 1}, {"atoms": "Hf6–O15", "group": "OH₂", "length_ang": 2.287, "bond_order": 0.34, "charge": -0.69, "hydrogen_bonds_accepted": 0}]}], "barrier": {"at_25_C_kJ_per_mol": {"ωB97M-V": 58.5, "PBE0-D3(BJ)": 51.1, "r²SCAN-D4": 52.3, "LC-ωPBE-D3(BJ)": 58.1, "ωB97M-V in C-PCM": 83.6}, "range_over_the_methods_kJ_per_mol": 32.5, "that_range_as_percent_of_ωB97M-V's_barrier": 56, "by_ωB97M-V_it_runs": "from intermediate 1 to saddle 3", "its_parts_by_ωB97M-V_kJ_per_mol": {"energy_in_a_vacuum": 101.8, "the_continuum": -43.4, "zero_point_energy": -1.2, "thermal_enthalpy": -1.5, "minus_T_times_entropy": 2.7}, "the_same_rise_by_the_structures'_B3LYP-D4_kJ_per_mol": 46.4}, "rates": [{"celsius": 25, "barrier_by_ωB97M-V_kJ_per_mol": 58.5, "log10_of_the_rate_per_second_with_1_mol_per_L_of_etchant_with_its_parts_together": {"ωB97M-V": 2.5, "PBE0-D3(BJ)": 3.8, "r²SCAN-D4": 3.6, "LC-ωPBE-D3(BJ)": 2.6, "ωB97M-V in C-PCM": -1.9}}, {"celsius": 80, "barrier_by_ωB97M-V_kJ_per_mol": 58.9, "log10_of_the_rate_per_second_with_1_mol_per_L_of_etchant_with_its_parts_together": {"ωB97M-V": 4.2, "PBE0-D3(BJ)": 5.3, "r²SCAN-D4": 5.1, "LC-ωPBE-D3(BJ)": 4.2, "ωB97M-V in C-PCM": 0.5}}, {"celsius": 160, "barrier_by_ωB97M-V_kJ_per_mol": 59.4, "log10_of_the_rate_per_second_with_1_mol_per_L_of_etchant_with_its_parts_together": {"ωB97M-V": 5.8, "PBE0-D3(BJ)": 6.7, "r²SCAN-D4": 6.6, "LC-ωPBE-D3(BJ)": 5.9, "ωB97M-V in C-PCM": 2.8}}], "another_path": {"mechanism": "binding first: the metal takes a new group, beside its waters or in place of one, and the bond breaks afterwards", "points": ["the reactants' complex", "saddle 1", "intermediate 1", {"point": "saddle 4", "what": "Between the two ends of its descents, Hf6–O13 forms.", "unstable_mode_per_cm": "60i", "that_mode_mostly_changes": ["Hf6–O13"], "free_energy_at_25_C_kJ_per_mol": {"ωB97M-V": -161.4, "PBE0-D3(BJ)": -123.1, "r²SCAN-D4": -142.4, "LC-ωPBE-D3(BJ)": -154.5, "ωB97M-V in C-PCM": -197.8}, "energy_without_thermal_terms_by_ωB97M-V_kJ_per_mol": -259.0, "centre": "Hf6", "centre's_charge": 1.75, "centre's_neighbours": [{"atoms": "Hf6–O5", "group": "OH(Hf), which leaves", "length_ang": 2.162, "bond_order": 0.47, "charge": -0.81, "hydrogen_bonds_accepted": 0}, {"atoms": "Hf6–O1", "group": "OH₂", "length_ang": 2.286, "bond_order": 0.35, "charge": -0.7, "hydrogen_bonds_accepted": 0, "angle_from_the_leaving_atom": 80}, {"atoms": "Hf6–O7", "group": "OH", "length_ang": 2.006, "bond_order": 0.86, "charge": -0.86, "hydrogen_bonds_accepted": 0, "angle_from_the_leaving_atom": 156}, {"atoms": "Hf6–O8", "group": "OH", "length_ang": 1.975, "bond_order": 0.94, "charge": -0.82, "hydrogen_bonds_accepted": 0, "angle_from_the_leaving_atom": 105}, {"atoms": "Hf6–O9", "group": "OH₂", "length_ang": 2.278, "bond_order": 0.34, "charge": -0.7, "hydrogen_bonds_accepted": 0, "angle_from_the_leaving_atom": 83}, {"atoms": "Hf6–O12", "group": "O(S)", "length_ang": 2.146, "bond_order": 0.53, "charge": -0.93, "hydrogen_bonds_accepted": 0, "angle_from_the_leaving_atom": 80}, {"atoms": "Hf6–O13", "group": "O(S)", "length_ang": 3.011, "bond_order": 0.08, "charge": -1.0, "hydrogen_bonds_accepted": 1, "angle_from_the_leaving_atom": 74}]}, {"point": "intermediate 3", "what": "an intermediate with the bond whole, and a new group other than water on the metal", "molecules": "Hf₂H₁₂SO₁₃ + H₂O", "free_energy_at_25_C_kJ_per_mol": {"ωB97M-V": -175.1, "PBE0-D3(BJ)": -143.3, "r²SCAN-D4": -157.3, "LC-ωPBE-D3(BJ)": -171.0, "ωB97M-V in C-PCM": -227.4}, "energy_without_thermal_terms_by_ωB97M-V_kJ_per_mol": -256.9, "centre": "Hf6", "centre's_charge": 1.73, "centre's_neighbours": [{"atoms": "Hf6–O5", "group": "OH(Hf), which leaves", "length_ang": 2.136, "bond_order": 0.5, "charge": -0.82, "hydrogen_bonds_accepted": 0}, {"atoms": "Hf6–O7", "group": "OH", "length_ang": 1.981, "bond_order": 0.92, "charge": -0.83, "hydrogen_bonds_accepted": 0, "angle_from_the_leaving_atom": 164}, {"atoms": "Hf6–O8", "group": "OH", "length_ang": 1.984, "bond_order": 0.91, "charge": -0.84, "hydrogen_bonds_accepted": 0, "angle_from_the_leaving_atom": 94}, {"atoms": "Hf6–O9", "group": "OH₂", "length_ang": 2.18, "bond_order": 0.45, "charge": -0.7, "hydrogen_bonds_accepted": 0, "angle_from_the_leaving_atom": 80}, {"atoms": "Hf6–O10", "group": "O(S)", "length_ang": 2.206, "bond_order": 0.45, "charge": -0.94, "hydrogen_bonds_accepted": 0, "angle_from_the_leaving_atom": 88}, {"atoms": "Hf6–O12", "group": "O(S)", "length_ang": 2.306, "bond_order": 0.33, "charge": -0.95, "hydrogen_bonds_accepted": 1, "angle_from_the_leaving_atom": 83}]}, {"point": "saddle 5", "what": "Between the two ends of its descents, H27 moves from O15 to O5 and H28 moves from O3 to O15.", "unstable_mode_per_cm": "479i", "that_mode_mostly_changes": ["O5–H27", "O15–H27"], "free_energy_at_25_C_kJ_per_mol": {"ωB97M-V": -129.0, "PBE0-D3(BJ)": -105.3, "r²SCAN-D4": -122.9, "LC-ωPBE-D3(BJ)": -128.4, "ωB97M-V in C-PCM": -163.2}, "energy_without_thermal_terms_by_ωB97M-V_kJ_per_mol": -204.8, "centre": "Hf6", "centre's_charge": 1.72, "centre's_neighbours": [{"atoms": "Hf6–O5", "group": "OH(Hf), which leaves", "length_ang": 2.281, "bond_order": 0.34, "charge": -0.77, "hydrogen_bonds_accepted": 1}, {"atoms": "Hf6–O7", "group": "OH", "length_ang": 1.995, "bond_order": 0.87, "charge": -0.85, "hydrogen_bonds_accepted": 0, "angle_from_the_leaving_atom": 89}, {"atoms": "Hf6–O8", "group": "OH", "length_ang": 2.047, "bond_order": 0.7, "charge": -0.83, "hydrogen_bonds_accepted": 1, "angle_from_the_leaving_atom": 82}, {"atoms": "Hf6–O9", "group": "OH", "length_ang": 1.984, "bond_order": 0.92, "charge": -0.83, "hydrogen_bonds_accepted": 0, "angle_from_the_leaving_atom": 174}, {"atoms": "Hf6–O12", "group": "O(S)", "length_ang": 2.246, "bond_order": 0.4, "charge": -0.96, "hydrogen_bonds_accepted": 0, "angle_from_the_leaving_atom": 81}, {"atoms": "Hf6–O13", "group": "O(S)", "length_ang": 2.293, "bond_order": 0.34, "charge": -0.94, "hydrogen_bonds_accepted": 1, "angle_from_the_leaving_atom": 83}], "other_changing_bonds": [{"atoms": "O3–H28", "length_ang": 1.563, "bond_order": 0.17}, {"atoms": "O5–H27", "length_ang": 1.295, "bond_order": 0.34}, {"atoms": "O15–H27", "length_ang": 1.148, "bond_order": 0.48}, {"atoms": "O15–H28", "length_ang": 1.029, "bond_order": 0.65}]}, {"point": "intermediate 4", "what": "an intermediate with the bond whole, and a new group other than water on the metal", "molecules": "Hf₂H₁₂SO₁₃ + H₂O", "free_energy_at_25_C_kJ_per_mol": {"ωB97M-V": -132.2, "PBE0-D3(BJ)": -107.3, "r²SCAN-D4": -121.9, "LC-ωPBE-D3(BJ)": -128.7, "ωB97M-V in C-PCM": -164.1}, "energy_without_thermal_terms_by_ωB97M-V_kJ_per_mol": -214.8, "centre": "Hf6", "centre's_charge": 1.73, "centre's_neighbours": [{"atoms": "Hf6–O5", "group": "OH₂(Hf), which leaves", "length_ang": 2.36, "bond_order": 0.27, "charge": -0.68, "hydrogen_bonds_accepted": 0}, {"atoms": "Hf6–O7", "group": "OH", "length_ang": 1.974, "bond_order": 0.94, "charge": -0.82, "hydrogen_bonds_accepted": 0, "angle_from_the_leaving_atom": 176}, {"atoms": "Hf6–O8", "group": "OH", "length_ang": 1.99, "bond_order": 0.89, "charge": -0.85, "hydrogen_bonds_accepted": 0, "angle_from_the_leaving_atom": 86}, {"atoms": "Hf6–O9", "group": "OH", "length_ang": 2.044, "bond_order": 0.7, "charge": -0.83, "hydrogen_bonds_accepted": 1, "angle_from_the_leaving_atom": 80}, {"atoms": "Hf6–O12", "group": "O(S)", "length_ang": 2.236, "bond_order": 0.41, "charge": -0.96, "hydrogen_bonds_accepted": 0, "angle_from_the_leaving_atom": 80}, {"atoms": "Hf6–O13", "group": "O(S)", "length_ang": 2.277, "bond_order": 0.36, "charge": -0.94, "hydrogen_bonds_accepted": 1, "angle_from_the_leaving_atom": 81}]}, {"point": "saddle 6", "what": "Between the two ends of its descents, Hf6–O5 breaks.", "unstable_mode_per_cm": "70i", "that_mode_mostly_changes": ["O5–Hf6"], "free_energy_at_25_C_kJ_per_mol": {"ωB97M-V": -123.5, "PBE0-D3(BJ)": -100.8, "r²SCAN-D4": -110.9, "LC-ωPBE-D3(BJ)": -120.9, "ωB97M-V in C-PCM": -162.5}, "energy_without_thermal_terms_by_ωB97M-V_kJ_per_mol": -195.6, "centre": "Hf6", "centre's_charge": 1.82, "centre's_neighbours": [{"atoms": "Hf6–O5", "group": "OH₂(Hf), which leaves", "length_ang": 3.206, "bond_order": 0.06, "charge": -0.7, "hydrogen_bonds_accepted": 0}, {"atoms": "Hf6–O7", "group": "OH", "length_ang": 1.953, "bond_order": 0.99, "charge": -0.81, "hydrogen_bonds_accepted": 0, "angle_from_the_leaving_atom": 171}, {"atoms": "Hf6–O8", "group": "OH", "length_ang": 2.002, "bond_order": 0.82, "charge": -0.82, "hydrogen_bonds_accepted": 1, "angle_from_the_leaving_atom": 78}, {"atoms": "Hf6–O9", "group": "OH", "length_ang": 2.021, "bond_order": 0.76, "charge": -0.82, "hydrogen_bonds_accepted": 1, "angle_from_the_leaving_atom": 81}, {"atoms": "Hf6–O10", "group": "O(S)", "length_ang": 2.207, "bond_order": 0.45, "charge": -0.95, "hydrogen_bonds_accepted": 0, "angle_from_the_leaving_atom": 72}, {"atoms": "Hf6–O12", "group": "O(S)", "length_ang": 2.258, "bond_order": 0.39, "charge": -0.94, "hydrogen_bonds_accepted": 1, "angle_from_the_leaving_atom": 65}]}, "the products' complex"], "barrier_at_25_C_kJ_per_mol": {"ωB97M-V": 61.8, "PBE0-D3(BJ)": 49.6, "r²SCAN-D4": 54.6, "LC-ωPBE-D3(BJ)": 60.3, "ωB97M-V in C-PCM": 71.2}}, "net_reaction": {"about": "That bond's reaction with the neutral reagent, between separate molecules in the continuum with no explicit water, each at 1 mol/L but for water, which is pure. The form of O=S(=O)(O)[O][Hf]([OH])([OH])[OH] that is used has O(S) and OH₂(Hf) in place of the named form's OH(Hf) and OH(S), since none was found that is clearly lower by ωB97M-V. Against eight measured equilibria, ωB97M-V's net reactions are 28 kJ/mol (109%) too favourable for the four in which HF replaces a borate's OH, and 6 (47%) off on average for the rest.", "smiles": "O=S(=O)(O)O + [OH][Hf]([OH])([OH])[O][Hf]([OH])([OH])[OH] >> O=S(=O)(O)[O][Hf]([OH])([OH])[OH] + [OH][Hf]([OH])([OH])[OH]", "free_energy_at_25_C_kJ_per_mol": {"ωB97M-V": -30.7, "PBE0-D3(BJ)": -30.5, "r²SCAN-D4": -25.9, "LC-ωPBE-D3(BJ)": -36.6, "CCSD(T)": -21.7, "ωB97M-V in C-PCM": 9.6}, "energy_without_thermal_terms_by_ωB97M-V_kJ_per_mol": -25.1}, "other_saddles_or_held_points": {"about": "These are the structures' own B3LYP-D4 energies, with no thermal terms, above the reactants' complex. None is on the paths above.", "list": [{"between": ["the products' complex", "intermediate 1"], "is_a_saddle": true, "energy_kJ_per_mol": 29.0, "changing_bonds_ang": ["O–Hf 3.19"]}]}, "starts_in_the_search": 8361, "series": ["M(OH)₃–OM(OH)₃, in which what changes is the element M", "Hf(OH)₃ bound to a metal through O, in which what changes is the group that leaves", "Hf(OH)₃–OHf(OH)₃ with each etchant"], "structures_ang": {"the separate cluster": ["O -1.800 1.002 2.934", "Hf -0.548 -0.175 1.911", "O -1.511 -1.560 0.855", "O 0.728 -0.978 3.224", "O 0.408 0.819 0.498", "Hf 0.603 0.547 -1.441", "O 2.437 0.015 -1.981", "O -0.698 -0.933 -1.832", "O 0.066 2.229 -2.377", "H -2.575 1.449 2.565", "H -1.360 -1.530 -0.115", "H 1.362 -1.684 3.034", "H 3.184 -0.222 -1.414", "H -0.691 -1.492 -2.621", "H 0.396 2.512 -3.241"], "the reactants' complex": ["O 0.086 0.838 2.687", "Hf 0.008 -0.904 1.746", "O 0.061 -2.147 3.260", "O -2.185 -1.000 1.618", "O -0.280 0.047 -0.176", "Hf -1.243 1.884 -0.596", "O -2.906 1.001 0.204", "O -2.204 3.156 -1.761", "O -0.450 2.963 0.872", "O 2.271 0.254 -2.546", "S 2.266 -1.208 -2.246", "O 3.063 -1.461 -1.008", "O 2.815 -1.972 -3.369", "O 0.841 -1.619 -1.978", "O 2.179 -0.840 1.340", "O 0.187 -2.693 0.341", "O 0.210 1.785 -2.257", "H -0.024 1.685 2.207", "H -0.004 -2.965 3.762", "H -2.605 -0.221 1.097", "H -3.793 1.387 0.185", "H -2.445 3.358 -2.672", "H -0.691 3.868 1.116", "H 2.523 -1.071 0.409", "H -2.702 -1.145 2.426", "H 2.654 -0.045 1.631", "H 0.059 -0.490 -0.937", "H 0.500 -2.477 -0.583", "H 0.679 -3.471 0.645", "H 1.006 1.167 -2.369", "H 0.126 2.337 -3.049"], "saddle 1": ["O -0.739 0.326 -1.700", "Hf 1.350 -0.464 -1.649", "O 1.419 -0.459 -3.603", "O 0.503 -2.492 -1.672", "O 0.799 -0.643 0.457", "Hf -0.926 -1.192 1.585", "O -2.776 -0.473 1.763", "O 3.247 -0.918 -1.261", "O -1.296 -2.568 0.118", "O -1.859 3.994 0.891", "S -0.852 2.952 0.675", "O -1.517 1.640 0.368", "O 0.028 3.316 -0.477", "O -0.007 2.769 1.892", "O -0.627 -2.428 3.105", "O 1.794 1.656 -1.307", "O -0.056 0.404 2.918", "H -1.070 0.735 -2.514", "H 1.166 -0.535 -4.528", "H -0.267 -2.623 -1.001", "H -2.889 0.412 1.372", "H 1.097 2.317 -0.958", "H -2.189 -2.817 -0.159", "H -0.927 -3.349 3.115", "H 0.225 -2.855 -2.528", "H -1.078 0.872 -0.915", "H 1.539 -0.354 1.016", "H 2.656 1.902 -0.936", "H 3.712 -0.942 -0.414", "H -0.436 0.470 3.809", "H -0.024 1.347 2.540"], "intermediate 1": ["O 1.062 -1.316 -3.749", "Hf 0.925 -0.999 -1.792", "O 2.844 -1.438 -1.387", "O 0.026 -2.699 -1.055", "O 0.634 -0.172 0.188", "Hf -1.059 -0.028 1.507", "O -2.205 -0.191 3.084", "O -2.450 0.082 0.049", "O -0.819 -2.207 1.318", "O 0.425 4.179 1.755", "S 0.548 2.904 1.062", "O -0.681 2.050 1.432", "O 0.546 3.068 -0.405", "O 1.734 2.128 1.500", "O -1.223 -0.307 -2.206", "O 1.333 1.204 -2.165", "O 0.698 0.072 3.025", "H 0.667 -1.080 -4.597", "H 3.213 -1.530 -0.499", "H -0.514 -2.510 0.383", "H -2.439 -0.353 4.004", "H -3.385 -0.152 0.126", "H -1.552 -2.779 1.599", "H -1.313 0.476 -2.771", "H -0.591 -3.209 -1.599", "H -1.780 -0.134 -1.382", "H 1.371 0.413 0.448", "H 1.028 1.898 -1.514", "H 1.222 1.569 -3.056", "H 1.299 0.805 2.754", "H 0.437 0.256 3.942"], "saddle 2": ["O 1.746 0.919 3.722", "Hf 1.397 0.781 1.764", "O -0.666 1.644 2.079", "O 1.984 2.594 1.140", "O 0.566 0.537 -0.443", "Hf -1.580 -0.055 -0.975", "O -2.095 -1.014 0.744", "O -3.221 -0.380 -2.016", "O -1.917 1.803 -0.196", "O 1.201 -3.371 -2.450", "S 0.891 -2.459 -1.372", "O -0.481 -1.856 -1.556", "O 0.984 -3.053 -0.038", "O 1.848 -1.256 -1.444", "O 0.260 -1.169 1.914", "O 2.981 -0.334 1.255", "O -0.800 0.766 -2.984", "H 1.619 1.676 4.310", "H -1.220 1.784 1.241", "H -2.810 2.180 -0.207", "H -2.446 -1.916 0.715", "H -3.531 -0.225 -2.917", "H -1.243 1.206 2.724", "H 0.637 -1.898 1.369", "H 2.504 2.819 0.357", "H -0.695 -1.114 1.606", "H 0.790 1.378 -0.876", "H 1.305 -0.329 -0.973", "H 3.033 -0.861 0.444", "H -1.199 0.405 -3.793", "H 0.159 0.797 -3.145"], "intermediate 2": ["O 1.808 0.816 3.855", "Hf 1.404 0.789 1.919", "O -0.673 1.636 2.046", "O 1.986 2.597 1.295", "O 0.571 0.636 -0.579", "Hf -1.603 -0.120 -1.057", "O -2.133 -1.023 0.689", "O -3.271 -0.478 -2.050", "O -1.874 1.747 -0.254", "O 1.164 -3.506 -2.292", "S 0.966 -2.471 -1.289", "O -0.390 -1.803 -1.550", "O 0.942 -3.008 0.084", "O 1.983 -1.386 -1.398", "O 0.213 -1.112 1.899", "O 2.898 -0.327 1.205", "O -0.913 0.750 -3.081", "H 2.067 1.562 4.414", "H -1.184 1.745 1.171", "H -2.769 2.119 -0.233", "H -2.431 -1.945 0.683", "H -3.516 -0.288 -2.966", "H -1.284 1.206 2.666", "H 0.589 -1.843 1.344", "H 2.593 2.827 0.579", "H -0.738 -1.050 1.585", "H 0.762 1.523 -0.930", "H 1.243 0.002 -0.981", "H 2.840 -0.818 0.366", "H -1.290 0.368 -3.891", "H 0.039 0.856 -3.249"], "saddle 3": ["O 1.438 0.790 3.843", "Hf 1.452 0.843 1.844", "O -0.615 1.748 1.801", "O 2.347 2.626 1.658", "O 0.894 0.881 -0.380", "Hf -1.936 -0.290 -1.064", "O -2.222 -0.956 0.826", "O -3.637 -0.661 -1.968", "O -2.049 1.629 -0.423", "O 0.975 -3.307 -2.595", "S 0.902 -2.189 -1.671", "O -0.583 -1.842 -1.454", "O 1.466 -2.497 -0.347", "O 1.518 -0.954 -2.231", "O 0.278 -1.102 1.717", "O 2.989 -0.338 1.322", "O -0.797 0.480 -2.888", "H 1.210 0.053 4.425", "H -1.189 1.734 0.972", "H -1.796 2.378 -0.984", "H -2.708 -1.774 1.009", "H -3.913 -1.509 -2.346", "H -1.199 1.586 2.558", "H 0.667 -1.711 1.045", "H 2.903 2.960 0.942", "H -0.697 -1.054 1.492", "H 0.705 1.728 -0.812", "H 1.333 0.300 -1.054", "H 2.877 -1.110 0.744", "H 0.118 0.119 -2.944", "H -0.732 1.438 -3.037"], "the products' complex": ["O 0.265 -1.930 3.827", "Hf 1.104 -1.710 2.015", "O -1.024 -1.330 1.342", "O 1.060 0.558 2.026", "O 3.009 -1.480 2.594", "Hf -0.300 1.765 -1.414", "O 0.109 3.440 -2.378", "O -0.468 2.131 0.575", "O 1.580 1.053 -1.174", "O -0.610 0.333 -3.104", "S -1.288 -0.814 -2.367", "O -1.445 -0.142 -0.993", "O -0.392 -1.960 -2.239", "O -2.572 -1.136 -2.950", "O -2.464 2.420 -1.757", "O 1.151 -3.660 1.532", "O 1.463 -1.378 -0.179", "H -0.671 -2.055 4.033", "H -1.208 -0.893 0.467", "H 1.911 1.020 2.079", "H -0.373 4.160 -2.803", "H -1.313 2.305 1.015", "H 2.251 1.104 -1.870", "H -3.251 1.885 -1.568", "H 0.447 1.143 1.476", "H -2.711 3.070 -2.434", "H -1.660 -0.974 1.981", "H 1.495 -4.026 0.705", "H 3.438 -0.674 2.910", "H 1.596 -0.436 -0.506", "H 0.870 -1.789 -0.845"], "saddle 4": ["O -0.407 2.430 1.679", "Hf 1.890 -0.634 0.493", "O 2.360 -1.247 2.325", "O 1.275 -0.533 -1.691", "O -0.226 -0.297 0.854", "Hf -1.771 1.138 0.375", "O -2.912 2.279 -0.818", "O -2.926 1.223 1.974", "O -0.127 2.073 -0.896", "O -3.344 -1.814 -2.290", "S -2.211 -1.437 -1.459", "O -2.739 -0.679 -0.228", "O -1.312 -0.459 -2.136", "O -1.451 -2.610 -0.991", "O 1.062 -2.721 0.040", "O 3.710 -0.906 -0.307", "O 1.898 1.431 0.684", "H -0.560 2.346 2.633", "H 2.892 -1.984 2.652", "H -0.112 1.750 -1.811", "H -2.705 2.561 -1.719", "H -2.876 1.725 2.798", "H 0.295 -0.546 -1.898", "H 0.148 -2.706 -0.358", "H 1.709 -1.139 -2.311", "H -0.645 -1.096 1.209", "H 0.545 2.179 1.519", "H 1.026 -3.340 0.787", "H 4.003 -0.809 -1.223", "H 2.732 1.918 0.624", "H 0.778 1.907 -0.509"], "intermediate 3": ["O 3.467 -1.031 1.040", "Hf 1.847 -0.079 0.485", "O 0.752 -0.758 2.354", "O 2.236 0.213 -1.513", "O -0.125 0.716 0.087", "Hf -1.749 0.386 -1.260", "O -2.904 -0.260 -2.734", "O -2.312 2.288 -1.282", "O -0.060 0.189 -2.625", "O -3.019 -0.052 0.489", "S -2.597 -1.483 0.815", "O -1.675 -1.743 -0.376", "O -3.732 -2.379 0.815", "O -1.832 -1.519 2.061", "O -0.069 2.959 1.681", "O 2.314 1.743 1.256", "O 0.955 -2.107 -0.153", "H 4.154 -1.602 1.393", "H 1.170 -1.451 2.889", "H 2.949 -0.264 -1.962", "H -3.027 -0.957 -3.389", "H -2.131 2.930 -0.580", "H -0.117 -0.271 -3.476", "H -0.144 3.788 1.185", "H 0.909 0.179 -2.282", "H -0.290 1.526 0.632", "H -0.202 -1.015 2.249", "H 0.887 2.703 1.620", "H 3.093 1.887 1.812", "H -0.034 -2.086 -0.233", "H 1.287 -2.449 -0.999"], "saddle 5": ["O 1.314 -2.469 -0.582", "Hf 1.975 -0.715 0.072", "O 2.271 -1.024 2.089", "O 1.364 0.107 -1.949", "O -0.329 -0.448 0.710", "Hf -2.001 0.843 -0.151", "O -2.896 0.840 1.631", "O -0.533 2.267 -0.072", "O -3.396 1.892 -1.094", "O -3.012 -1.429 -3.185", "S -2.061 -1.363 -2.093", "O -2.765 -1.181 -0.754", "O -1.274 -0.046 -2.136", "O -1.146 -2.498 -2.048", "O 0.134 -0.064 3.059", "O 3.883 -0.730 -0.459", "O 1.827 1.482 0.449", "H 0.476 -2.585 -1.071", "H 3.150 -0.993 2.492", "H -3.531 2.200 -1.999", "H -2.587 0.402 2.436", "H -0.648 3.141 -0.471", "H 1.628 1.014 -2.174", "H 0.193 0.880 3.286", "H 0.385 0.045 -2.124", "H -0.664 -1.360 0.742", "H -0.208 -0.164 1.968", "H 1.093 -0.408 2.911", "H 4.379 -1.289 -1.072", "H 2.075 1.770 1.342", "H 0.901 1.882 0.247"], "intermediate 4": ["O 0.976 -2.600 -0.597", "Hf 1.980 -0.982 -0.055", "O 2.314 -1.320 1.923", "O 1.270 -0.089 -2.023", "O -0.436 -0.422 0.798", "Hf -1.984 1.125 -0.088", "O -3.267 2.351 -0.950", "O -2.698 1.256 1.764", "O -0.285 2.261 -0.126", "O -3.286 -1.097 -3.030", "S -2.332 -1.121 -1.940", "O -3.000 -0.798 -0.608", "O -1.378 0.082 -2.020", "O -1.573 -2.362 -1.852", "O 0.394 0.060 3.195", "O 3.810 -1.239 -0.736", "O 1.985 1.207 0.341", "H 0.093 -2.606 -1.017", "H 3.197 -1.420 2.306", "H -0.273 3.132 -0.549", "H -3.385 2.653 -1.860", "H -2.374 0.812 2.560", "H 1.614 0.781 -2.279", "H 0.648 0.984 3.339", "H 0.280 -0.038 -2.113", "H -0.840 -1.303 0.887", "H -0.214 -0.148 1.757", "H 1.226 -0.409 2.916", "H 4.167 -1.918 -1.327", "H 2.271 1.471 1.231", "H 1.097 1.694 0.153"], "saddle 6": ["O -1.263 -3.917 1.117", "Hf -1.065 -1.930 1.197", "O 1.112 -2.098 0.536", "O -2.985 -1.379 1.339", "O -0.522 0.255 0.903", "Hf 1.142 1.334 -1.616", "O 2.392 1.985 -2.968", "O -0.581 2.341 -1.781", "O 0.599 -0.473 -2.341", "O 1.797 2.462 0.164", "S 2.538 1.373 0.941", "O 2.373 0.231 -0.078", "O 1.813 1.053 2.165", "O 3.929 1.705 1.142", "O -2.356 1.994 0.216", "O -1.279 -1.757 -1.061", "O -0.452 -1.798 3.099", "H -1.468 -4.492 0.368", "H 1.611 -1.272 0.313", "H -3.330 -0.480 1.248", "H 2.774 2.871 -3.055", "H -0.707 3.088 -2.385", "H 1.260 -1.140 -2.583", "H -1.789 2.255 -0.556", "H -2.417 2.784 0.774", "H -1.253 0.928 0.753", "H 1.319 -2.743 -0.159", "H -2.139 -1.462 -1.396", "H -0.571 -1.258 -1.581", "H -0.591 -1.075 3.725", "H 0.110 0.615 1.562"]}, "run_times": ["search by a learned potential (OrbMol-v2) plus a model of solvation (31 atoms): 867 s on 32 vCPUs (AMD EPYC).", "convergence of saddles, with the descents to their ends, by B3LYP-D4 in C-PCM water, in PySCF, 12 runs (31 atoms): 1,258 to 2,445 s each on 16 vCPUs (AMD EPYC, Intel Xeon).", "relaxation of the lowest candidates by B3LYP-D4 in C-PCM water, in PySCF, 8 runs (31 atoms): 72 to 1,387 s each on 16 vCPUs (AMD EPYC).", "search by a learned potential (OrbMol-v2) plus a model of solvation, 9 runs (13 to 31 atoms): 49 to 2,509 s each on 16 vCPUs (AMD EPYC, Intel Xeon).", "vibrations by B3LYP-D4 in C-PCM water, in PySCF, 12 runs (31 atoms): 1,356 to 2,677 s each on 32 vCPUs (AMD EPYC, Intel Xeon).", "def2-TZVPD single points in PySCF, in four functionals in SMD water, and in ωB97M-V also in C-PCM and a vacuum, 17 runs (31 atoms): 1,205 to 2,507 s each on 8 vCPUs (AMD EPYC, Intel Xeon).", "relaxation of the lowest candidates by B3LYP-D4 in C-PCM water, in PySCF, 3 runs (13 to 15 atoms): 166 to 427 s each on 8 vCPUs (AMD EPYC).", "vibrations by B3LYP-D4 in C-PCM water, in PySCF, 5 runs (13 to 16 atoms): 167 to 311 s each on 16 vCPUs (AMD EPYC, Intel Xeon).", "relaxation of the lowest candidates by B3LYP-D4 in C-PCM water, in PySCF, 4 runs (7 to 16 atoms): 51 to 240 s each on 4 vCPUs (AMD EPYC).", "def2-TZVPD single points in PySCF, in four functionals in SMD water, and in ωB97M-V also in C-PCM and a vacuum, 7 runs (7 to 16 atoms): 83 to 487 s each on 4 vCPUs (AMD EPYC).", "search by a learned potential (OrbMol-v2) plus a model of solvation, 2 runs (7 to 9 atoms): 141 to 290 s each on 4 vCPUs (AMD EPYC).", "vibrations by B3LYP-D4 in C-PCM water, in PySCF, 2 runs (7 to 9 atoms): 86 to 174 s each on 4 vCPUs (AMD EPYC)."]}